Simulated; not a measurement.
{"formula": "Tm4Ir7Ge6", "space_group": "Im-3m", "property": "optical response and colour of a metal", "method": {"name": "r²SCAN", "program": "our DFT code", "known_error": "In our tests on 21 metals, its reflectance near 633 nm missed the measured one by 4 percentage points in the median, but by 19 to 28 in copper, TiN and AuAl₂, and in an earlier test by 38 in VN."}, "notes": ["The spectrum is that of independent particles, without local fields or spin–orbit coupling. The free electrons' damping isn't calculated, but taken as 0.1 eV. The transitions between bands are smeared by 0.1 eV, and their lifetimes, which would smooth peaks and dips, are left out.", "A reflectance is a flat surface's at normal incidence, and the colour is that of its mirror reflection in daylight. They and ε are means over polarisations. The film is free-standing and has that mean ε, and the sunlight is AM1.5G. The sphere is far smaller than the wavelength, and a value for a range is a mean over photon energy. The dip is the lowest clear local minimum from 390 to 750 nm, and its place is only rough.", "The 4f electrons of Tm are held in the core, so every transition from or to them is missing.", "The lowest plasmon is taken as the first energy at which ε₁ rises through zero with an ε₂ under 2, or under 5 if that zero is sharp. The strongest peak of energy loss can lie far higher. Over 8 eV ε₁ often grazes zero, so the plasmon can be many eV wide, and another zero could have counted. Its energy hasn't been tested against measurement.", "The remaining notes are on the crystal's structure and ground state.", "Tm is calculated as trivalent, with its 4f electrons held in the core, so their moment and levels are left out. Its PAW file is pslibrary's, regenerated with an added f projector that was set by agreement with VASP.", "The ground state's values with spin–orbit coupling are our DFT code's without it, plus the changes that VASP finds in r²SCAN, since our DFT code can't add it with our PAW files that hold 4f electrons in the core."], "values": {"unscreened_plasma_energy_of_free_electrons_eV": 2.62, "lowest_plasmon_eV": 17.83, "interband_onset_eV": null, "reflectance_percent": {"450 nm": 51, "550 nm": 49, "633 nm": 47, "650 nm": 46}, "permittivity_at_633_nm": {"ε1": 20, "ε2": 15}, "dip_in_reflectance": {"wavelength_nm": 400, "reflectance_percent": 47}, "interband_ε2": {"0.5 eV": 20, "0.75 eV": 11, "1 eV": 11, "1.25 eV": 8.5, "1.5 eV": 11, "2 eV": 16, "3 eV": 19, "5 eV": 10}, "colour_CIELAB": {"L*": 75, "a*": -2, "b*": -3, "C*": 3}, "sunlight_absorbed_by_an_opaque_piece_percent": 54, "daylight_through_a_10_nm_film_percent": 20, "absorption_of_a_small_sphere_in_water_um2_per_um3": {"400 to 700 nm": 7.7, "700 to 1350 nm": 3.1}, "mean_interband_ε2_from_800_to_2500_nm": 11}, "structure": {"cell": {"a": 8.289}, "sites": [["Tm", "8c", 0.25, 0.25, 0.25], ["Ir", "2a", 0, 0, 0], ["Ir", "12d", 0.25, 0, 0.5], ["Ge", "12e", 0.3174, 0, 0]], "relaxed_in": "r²SCAN", "starting_structure": "a calculated one from the Materials Project"}, "ground_state": {"method": "r²SCAN", "program": "our DFT code", "energy_above_hull_meV_per_atom": 0, "magnetic_order_without_4f_moments": "none"}, "notes_on_the_results": {"notes": ["The mean ε₁ first rises through zero at 0.63 eV, but with an ε₂ of 16 that is too damped to count as a plasmon. The lowest zero that is sharp, or has little loss, is the plasmon at 17.83 eV.", "Up to 8 eV, the mean ε₂ of the transitions between bands has local peaks of 27 at 2.6 eV and 13 at 5.5 eV. It is already over 1 at 0.3 eV, the lowest energy that is looked at, so no onset is given. A clear window, in which it stays under 1 just above the plasmon, is looked for only where the plasmon lies under 5 eV.", "Between 0.5 and 5 eV, a small sphere of it in water absorbs with its most prominent peak at 0.70 eV, where its cross-section for each volume is 4.3 μm² per μm³ and ε is 3.5 + 14i. By 5 eV that cross-section has risen further, to 41. The sphere's plasmon needs ε₁ near −3.5 and a small ε₂."]}, "run_times": {"this_property": ["Our DFT code, r²SCAN single point with independent-particle optics (17 atoms, 6×6×6 k-mesh, 265 bands, k·p interpolation between the k-points): 1.9 min on 4 vCPUs (AMD EPYC)."]}}